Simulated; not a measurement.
{"material": "amorphous Ti₀.₆Ga₀.₄O₁.₈ on GaN", "family": "amorphous insulators on GaN and silicon carbide", "design": {"channel": "GaN", "host": "Ti", "guest": "Ga", "share": 0.4, "nitrogen": 0}, "what": "one periodic stack of amorphous Ti₀.₆Ga₀.₄O₁.₈ and GaN(0001), with two interfaces", "formula": "Ga136Ti24H18N120O81", "method": "Quenched from the melt with the learned potential PET-MAD, and partly relaxed in r²SCAN with the channel's inner planes held. The barriers use this stack's line-up, HSE06 edges for the channel, and dielectric-dependent PBE0 edges for the vibrating glass. The channel is two mirrored halves, whose backs are capped with hydrogen and face each other across a gap.", "check_against_measurements": {"summary": "Barriers for holes were compared with 18 photoemission values from three groups, mostly of simple oxides on GaN. A change of insulator within one group's values was 0.63 eV off, against 1.03 eV for predicting no change, but among the metal oxides alone it was hardly better than predicting no change. Barriers for electrons failed the same check (1.6 eV off, no better than no change), and oxynitrides, the interface's own dipole and the other properties are unchecked.", "properties": {"barrier for holes": {"bar": "missed, with an error in a change of 0.63 eV, where 0.5 was allowed and predicting no change gives 1.03", "least_change_taken_as_resolved": "0.65 eV"}}, "failed": {"barrier for electrons": "an error in a change of 1.63 eV, against a bar of 0.50 and 1.60 for predicting no change"}}, "caveats": ["The hybrid's gaps of these glasses can miss those of real films by about 2 eV either way. Silica's is 9.9 eV against a measured 8.9 (Afanas'ev and Stesmans, 2000), and MgO's barriers on GaN are 2.3 eV for holes and 0.1 for electrons, against a measured 1.2 and 2.8 (Supardan and colleagues, 2019)."], "caution": "Some of these results are doubtful; see the notes after them.", "against_photoemission": "This very pair wasn't compared. In the check's TiO₂ on GaN, the insulator's conduction edge over the channel's valence edge is 0.53 eV above one group's measured value, and the barrier for holes is 0.34 eV above one group's measured value. This design may miss by another amount.", "quench_ps": 13.8, "barriers_ev": {"electrons": 1.028, "holes": 0.975}, "r2scan_gap_at_one_k_point_ev": 2.377, "largest_force_left_ev_angstrom": 0.102, "structure_from_learned_potential": {"lattice_angstrom": [[9.567, 5.524, 0.0], [-9.567, 5.524, 0.0], [0.0, 0.0, 45.31]], "sites_fractional": [["Ga", 0.0016, 0.4999, 0.6211], ["Ga", 0.1675, 0.8359, 0.6196], ["Ga", 0.0005, 0.0013, 0.6167], ["Ga", 0.1639, 0.3319, 0.6203], ["Ga", 0.3342, 0.6693, 0.6204], ["Ga", 0.3316, 0.1654, 0.6178], ["Ga", 0.4988, 0.5041, 0.6176], ["Ga", 0.669, 0.8357, 0.6171], ["Ga", 0.4988, 0.0053, 0.6197], ["Ga", 0.6619, 0.338, 0.6205], ["Ga", 0.8301, 0.6669, 0.6204], ["Ga", 0.8323, 0.1687, 0.6158], ["N", 0.1664, 0.6671, 0.6061], ["N", 0.332, 0.9994, 0.604], ["N", 0.166, 0.1689, 0.6042], ["N", 0.3286, 0.4998, 0.6056], ["N", 0.5012, 0.8383, 0.6056], ["N", 0.4969, 0.3351, 0.6048], ["N", 0.667, 0.6685, 0.6036], ["N", 0.8336, 0.0023, 0.6038], ["N", 0.6649, 0.1722, 0.6051], ["N", 0.8338, 0.5008, 0.607], ["N", 0.9989, 0.8317, 0.6052], ["N", 0.0015, 0.3364, 0.6047], ["Ga", 0.1666, 0.6665, 0.5627], ["Ga", 0.333, 0.9994, 0.5617], ["Ga", 0.1669, 0.1676, 0.5616], ["Ga", 0.3322, 0.4998, 0.5623], ["Ga", 0.4997, 0.8341, 0.5622], ["Ga", 0.4998, 0.3334, 0.5618], ["Ga", 0.6673, 0.6668, 0.5613], ["Ga", 0.8333, 0.0, 0.561], ["Ga", 0.6655, 0.1674, 0.562], ["Ga", 0.8336, 0.4999, 0.563], ["Ga", 0.9999, 0.8323, 0.5621], ["Ga", 0.0013, 0.3348, 0.5619], ["N", 0.0, 0.5, 0.5478], ["N", 0.1667, 0.8333, 0.5478], ["N", 0.0, 0.0, 0.5478], ["N", 0.1667, 0.3333, 0.5478], ["N", 0.3333, 0.6667, 0.5478], ["N", 0.3333, 0.1667, 0.5478], ["N", 0.5, 0.5, 0.5478], ["N", 0.6667, 0.8333, 0.5478], ["N", 0.5, 0.0, 0.5478], ["N", 0.6667, 0.3333, 0.5478], ["N", 0.8333, 0.6667, 0.5478], ["N", 0.8333, 0.1667, 0.5478], ["Ga", 0.0, 0.5, 0.5046], ["Ga", 0.1667, 0.8333, 0.5046], ["Ga", 0.0, 0.0, 0.5046], ["Ga", 0.1667, 0.3333, 0.5046], ["Ga", 0.3333, 0.6667, 0.5046], ["Ga", 0.3333, 0.1667, 0.5046], ["Ga", 0.5, 0.5, 0.5046], ["Ga", 0.6667, 0.8333, 0.5046], ["Ga", 0.5, 0.0, 0.5046], ["Ga", 0.6667, 0.3333, 0.5046], ["Ga", 0.8333, 0.6667, 0.5046], ["Ga", 0.8333, 0.1667, 0.5046], ["N", 0.1667, 0.6667, 0.4905], ["N", 0.3333, 1.0, 0.4905], ["N", 0.1667, 0.1667, 0.4905], ["N", 0.3333, 0.5, 0.4905], ["N", 0.5, 0.8333, 0.4905], ["N", 0.5, 0.3333, 0.4905], ["N", 0.6667, 0.6667, 0.4905], ["N", 0.8333, 1.0, 0.4905], ["N", 0.6667, 0.1667, 0.4905], ["N", 0.8333, 0.5, 0.4905], ["N", 0.0, 0.8333, 0.4905], ["N", 1.0, 0.3333, 0.4905], ["Ga", 0.1667, 0.6667, 0.4473], ["Ga", 0.3333, 1.0, 0.4473], ["Ga", 0.1667, 0.1667, 0.4473], ["Ga", 0.3333, 0.5, 0.4473], ["Ga", 0.5, 0.8333, 0.4473], ["Ga", 0.5, 0.3333, 0.4473], ["Ga", 0.6667, 0.6667, 0.4473], ["Ga", 0.8333, 1.0, 0.4473], ["Ga", 0.6667, 0.1667, 0.4473], ["Ga", 0.8333, 0.5, 0.4473], ["Ga", 0.0, 0.8333, 0.4473], ["Ga", 1.0, 0.3333, 0.4473], ["N", 0.0, 0.5, 0.4332], ["N", 0.1667, 0.8333, 0.4332], ["N", 0.0, 0.0, 0.4332], ["N", 0.1667, 0.3333, 0.4332], ["N", 0.3333, 0.6667, 0.4332], ["N", 0.3333, 0.1667, 0.4332], ["N", 0.5, 0.5, 0.4332], ["N", 0.6667, 0.8333, 0.4332], ["N", 0.5, 0.0, 0.4332], ["N", 0.6667, 0.3333, 0.4332], ["N", 0.8333, 0.6667, 0.4332], ["N", 0.8333, 0.1667, 0.4332], ["Ga", 0.0, 0.5, 0.39], ["Ga", 0.1667, 0.8333, 0.39], ["Ga", 0.0, 0.0, 0.39], ["Ga", 0.1667, 0.3333, 0.39], ["Ga", 0.3333, 0.6667, 0.39], ["Ga", 0.3333, 0.1667, 0.39], ["Ga", 0.5, 0.5, 0.39], ["Ga", 0.6667, 0.8333, 0.39], ["Ga", 0.5, 0.0, 0.39], ["Ga", 0.6667, 0.3333, 0.39], ["Ga", 0.8333, 0.6667, 0.39], ["Ga", 0.8333, 0.1667, 0.39], ["N", 0.1667, 0.6667, 0.3758], ["N", 0.3333, 1.0, 0.3758], ["N", 0.1667, 0.1667, 0.3758], ["N", 0.3333, 0.5, 0.3758], ["N", 0.5, 0.8333, 0.3758], ["N", 0.5, 0.3333, 0.3758], ["N", 0.6667, 0.6667, 0.3758], ["N", 0.8333, 1.0, 0.3758], ["N", 0.6667, 0.1667, 0.3758], ["N", 0.8333, 0.5, 0.3758], ["N", 0.0, 0.8333, 0.3758], ["N", 1.0, 0.3333, 0.3758], ["H", 0.3333, 1.0, 0.3533], ["H", 0.1667, 0.1667, 0.3533], ["H", 0.3333, 0.5, 0.3533], ["H", 0.5, 0.8333, 0.3533], ["H", 0.6667, 0.6667, 0.3533], ["H", 0.6667, 0.1667, 0.3533], ["H", 0.8333, 0.5, 0.3533], ["H", 0.0, 0.8333, 0.3533], ["H", 1.0, 0.3333, 0.3533], ["Ga", 0.0041, 0.4989, 0.9988], ["Ga", 0.1706, 0.8304, 0.9983], ["Ga", 0.0083, 0.0133, 0.0002], ["Ga", 0.1557, 0.3117, 0.0006], ["Ga", 0.3333, 0.6638, 0.002], ["Ga", 0.3367, 0.1625, 0.0039], ["Ga", 0.4977, 0.4967, 0.9997], ["Ga", 0.6664, 0.8302, 0.0037], ["Ga", 0.5016, 0.9983, 0.0013], ["Ga", 0.6671, 0.3324, 0.9978], ["Ga", 0.8339, 0.6691, 0.9949], ["Ga", 0.8313, 0.1646, 0.001], ["N", 0.1666, 0.6641, 0.0148], ["N", 0.3332, 0.9922, 0.0155], ["N", 0.1743, 0.1647, 0.0178], ["N", 0.3254, 0.4889, 0.0128], ["N", 0.4993, 0.8309, 0.0157], ["N", 0.5036, 0.3347, 0.0144], ["N", 0.668, 0.6627, 0.014], ["N", 0.8347, 0.9988, 0.0147], ["N", 0.6674, 0.1693, 0.0147], ["N", 0.8363, 0.5024, 0.0111], ["N", 0.0014, 0.8369, 0.0102], ["N", 0.9995, 0.3297, 0.0137], ["Ga", 0.1664, 0.6666, 0.0573], ["Ga", 0.3328, 0.9979, 0.0578], ["Ga", 0.1676, 0.1667, 0.0593], ["Ga", 0.3323, 0.4979, 0.0569], ["Ga", 0.4997, 0.8335, 0.0582], ["Ga", 0.5014, 0.3341, 0.0573], ["Ga", 0.6676, 0.6654, 0.0571], ["Ga", 0.834, 0.0004, 0.0577], ["Ga", 0.6667, 0.1678, 0.0573], ["Ga", 0.8336, 0.5006, 0.0556], ["Ga", 1.0, 0.8335, 0.0556], ["Ga", 0.0002, 0.3335, 0.0571], ["N", 0.0, 0.5, 0.0714], ["N", 0.1667, 0.8333, 0.0714], ["N", 0.0, 0.0, 0.0714], ["N", 0.1667, 0.3333, 0.0714], ["N", 0.3333, 0.6667, 0.0714], ["N", 0.3333, 0.1667, 0.0714], ["N", 0.5, 0.5, 0.0714], ["N", 0.6667, 0.8333, 0.0714], ["N", 0.5, 0.0, 0.0714], ["N", 0.6667, 0.3333, 0.0714], ["N", 0.8333, 0.6667, 0.0714], ["N", 0.8333, 0.1667, 0.0714], ["Ga", 0.0, 0.5, 0.1146], ["Ga", 0.1667, 0.8333, 0.1146], ["Ga", 0.0, 0.0, 0.1146], ["Ga", 0.1667, 0.3333, 0.1146], ["Ga", 0.3333, 0.6667, 0.1146], ["Ga", 0.3333, 0.1667, 0.1146], ["Ga", 0.5, 0.5, 0.1146], ["Ga", 0.6667, 0.8333, 0.1146], ["Ga", 0.5, 0.0, 0.1146], ["Ga", 0.6667, 0.3333, 0.1146], ["Ga", 0.8333, 0.6667, 0.1146], ["Ga", 0.8333, 0.1667, 0.1146], ["N", 0.1667, 0.6667, 0.1288], ["N", 0.3333, 1.0, 0.1288], ["N", 0.1667, 0.1667, 0.1288], ["N", 0.3333, 0.5, 0.1288], ["N", 0.5, 0.8333, 0.1288], ["N", 0.5, 0.3333, 0.1288], ["N", 0.6667, 0.6667, 0.1288], ["N", 0.8333, 1.0, 0.1288], ["N", 0.6667, 0.1667, 0.1288], ["N", 0.8333, 0.5, 0.1288], ["N", 0.0, 0.8333, 0.1288], ["N", 1.0, 0.3333, 0.1288], ["Ga", 0.1667, 0.6667, 0.172], ["Ga", 0.3333, 1.0, 0.172], ["Ga", 0.1667, 0.1667, 0.172], ["Ga", 0.3333, 0.5, 0.172], ["Ga", 0.5, 0.8333, 0.172], ["Ga", 0.5, 0.3333, 0.172], ["Ga", 0.6667, 0.6667, 0.172], ["Ga", 0.8333, 1.0, 0.172], ["Ga", 0.6667, 0.1667, 0.172], ["Ga", 0.8333, 0.5, 0.172], ["Ga", 0.0, 0.8333, 0.172], ["Ga", 1.0, 0.3333, 0.172], ["N", 0.0, 0.5, 0.1861], ["N", 0.1667, 0.8333, 0.1861], ["N", 0.0, 0.0, 0.1861], ["N", 0.1667, 0.3333, 0.1861], ["N", 0.3333, 0.6667, 0.1861], ["N", 0.3333, 0.1667, 0.1861], ["N", 0.5, 0.5, 0.1861], ["N", 0.6667, 0.8333, 0.1861], ["N", 0.5, 0.0, 0.1861], ["N", 0.6667, 0.3333, 0.1861], ["N", 0.8333, 0.6667, 0.1861], ["N", 0.8333, 0.1667, 0.1861], ["Ga", 0.0, 0.5, 0.2293], ["Ga", 0.1667, 0.8333, 0.2293], ["Ga", 0.0, 0.0, 0.2293], ["Ga", 0.1667, 0.3333, 0.2293], ["Ga", 0.3333, 0.6667, 0.2293], ["Ga", 0.3333, 0.1667, 0.2293], ["Ga", 0.5, 0.5, 0.2293], ["Ga", 0.6667, 0.8333, 0.2293], ["Ga", 0.5, 0.0, 0.2293], ["Ga", 0.6667, 0.3333, 0.2293], ["Ga", 0.8333, 0.6667, 0.2293], ["Ga", 0.8333, 0.1667, 0.2293], ["N", 0.1667, 0.6667, 0.2434], ["N", 0.3333, 1.0, 0.2434], ["N", 0.1667, 0.1667, 0.2434], ["N", 0.3333, 0.5, 0.2434], ["N", 0.5, 0.8333, 0.2434], ["N", 0.5, 0.3333, 0.2434], ["N", 0.6667, 0.6667, 0.2434], ["N", 0.8333, 1.0, 0.2434], ["N", 0.6667, 0.1667, 0.2434], ["N", 0.8333, 0.5, 0.2434], ["N", 0.0, 0.8333, 0.2434], ["N", 1.0, 0.3333, 0.2434], ["H", 0.3333, 1.0, 0.2659], ["H", 0.1667, 0.1667, 0.2659], ["H", 0.3333, 0.5, 0.2659], ["H", 0.5, 0.8333, 0.2659], ["H", 0.6667, 0.6667, 0.2659], ["H", 0.6667, 0.1667, 0.2659], ["H", 0.8333, 0.5, 0.2659], ["H", 0.0, 0.8333, 0.2659], ["H", 1.0, 0.3333, 0.2659], ["Ti", 0.9578, 0.3039, 0.6808], ["O", 0.1616, 0.7207, 0.9037], ["O", 0.1777, 0.7918, 0.959], ["O", 0.5242, 0.0213, 0.961], ["Ti", 0.5872, 0.4749, 0.6865], ["O", 0.5124, 0.5364, 0.6575], ["O", 0.0714, 0.0906, 0.7589], ["O", 0.0585, 0.1479, 0.9686], ["O", 0.2378, 0.5232, 0.9147], ["O", 0.0432, 0.4994, 0.9592], ["O", 0.9344, 0.3416, 0.8973], ["Ga", 0.8497, 0.8386, 0.675], ["O", 0.5705, 0.8443, 0.8029], ["O", 0.6922, 0.2544, 0.8638], ["Ti", 0.6642, 0.5604, 0.871], ["O", 0.1813, 0.0005, 0.8073], ["Ga", 0.0268, 0.6728, 0.7835], ["O", 0.8738, 0.8726, 0.7149], ["Ti", 0.5222, 0.724, 0.6797], ["O", 0.1077, 0.5902, 0.8459], ["O", 0.8321, 0.1869, 0.6563], ["O", 0.4013, 0.6773, 0.7549], ["O", 0.4126, 0.978, 0.8642], ["Ga", 0.5449, 0.6336, 0.7492], ["O", 0.4865, 0.1605, 0.8147], ["Ga", 0.401, 0.5828, 0.8537], ["O", 0.9804, 0.1711, 0.7064], ["O", 0.6306, 0.3486, 0.6615], ["O", 0.3528, 0.1528, 0.7591], ["O", 0.731, 0.7201, 0.7594], ["Ti", 0.9202, 0.0452, 0.7357], ["O", 0.4305, 0.9345, 0.7638], ["Ga", 0.8326, 0.7928, 0.9186], ["O", 0.025, 0.491, 0.6625], ["Ti", 0.3326, 0.0421, 0.8346], ["Ti", 0.5279, 0.9316, 0.881], ["O", 0.4346, 0.3429, 0.7056], ["O", 0.1715, 0.6392, 0.7778], ["O", 0.959, 0.3899, 0.7454], ["Ti", 0.2233, 0.7544, 0.8613], ["O", 0.8316, 0.97, 0.9222], ["O", 0.7249, 0.5181, 0.7168], ["O", 0.1735, 0.5712, 0.7147], ["Ga", 0.1672, 0.8722, 0.9237], ["O", 0.143, 0.8762, 0.8596], ["O", 0.6877, 0.8387, 0.6584], ["Ti", 0.3344, 0.2834, 0.8882], ["O", 0.8474, 0.7328, 0.8767], ["O", 0.493, 0.0433, 0.6593], ["O", 0.3194, 0.17, 0.8592], ["Ti", 0.3533, 0.3166, 0.7422], ["O", 0.4832, 0.1118, 0.711], ["Ga", 0.6572, 0.3016, 0.8274], ["O", 0.7958, 0.2981, 0.7002], ["O", 0.8098, 0.6613, 0.9535], ["Ti", 0.9693, 0.8188, 0.8432], ["O", 0.3388, 0.5969, 0.815], ["Ti", 0.1576, 0.4933, 0.75], ["Ti", 0.1676, 0.0064, 0.7685], ["Ga", 0.622, 0.1935, 0.6819], ["O", 0.6035, 0.6823, 0.8478], ["O", 0.145, 0.2288, 0.9045], ["O", 0.3294, 0.1313, 0.9645], ["O", 0.6398, 0.3312, 0.9568], ["Ti", 0.5154, 0.6892, 0.9391], ["O", 0.4527, 0.4661, 0.8754], ["Ti", 0.4565, 0.139, 0.94], ["O", 0.5297, 0.8357, 0.9161], ["O", 0.9886, 0.6771, 0.7068], ["O", 0.6697, 0.4673, 0.8407], ["O", 0.3048, 0.8398, 0.8198], ["Ga", 0.4068, 0.8243, 0.7311], ["O", 0.6742, 0.9653, 0.8588], ["Ga", 0.6463, 0.4913, 0.9382], ["O", 0.8242, 0.0887, 0.762], ["Ti", 0.1233, 0.6773, 0.689], ["O", 0.8129, 0.6702, 0.6607], ["O", 0.3881, 0.7372, 0.8684], ["O", 0.9939, 0.9946, 0.6576], ["O", 0.4506, 0.2859, 0.9154], ["O", 0.1834, 0.8369, 0.6603], ["Ga", 0.023, 0.0873, 0.93], ["O", 0.2973, 0.138, 0.6574], ["Ga", 0.1466, 0.4739, 0.8231], ["O", 0.2753, 0.8423, 0.7095], ["Ga", 0.7983, 0.4083, 0.7335], ["O", 0.5461, 0.8542, 0.7062], ["O", 0.9541, 0.6949, 0.8176], ["Ti", 0.3843, 0.7714, 0.7949], ["O", 0.1294, 0.2946, 0.6611], ["Ti", 0.8711, 0.2636, 0.7778], ["O", 0.8077, 0.1476, 0.9609], ["O", 0.5081, 0.52, 0.9589], ["Ga", 0.1114, 0.3772, 0.892], ["Ga", 0.5043, 0.1207, 0.7529], ["O", 0.8027, 0.2994, 0.8094], ["O", 0.0444, 0.8212, 0.759], ["Ti", 0.6934, 0.8562, 0.8312], ["Ti", 0.1867, 0.6235, 0.9379], ["O", 0.8767, 0.9071, 0.8276], ["O", 0.2043, 0.4116, 0.8562], ["O", 0.3615, 0.6846, 0.6606], ["O", 0.06, 0.36, 0.7921], ["O", 0.3409, 0.0103, 0.9153], ["Ti", 0.8539, 0.6959, 0.7382], ["O", 0.686, 0.2548, 0.7576], ["O", 0.352, 0.6684, 0.961], ["O", 0.2263, 0.3766, 0.7416], ["O", 0.6407, 0.1075, 0.9104], ["O", 0.4815, 0.4538, 0.7625], ["Ti", 0.6815, 0.01, 0.9396], ["Ti", 0.7573, 0.3053, 0.8981], ["O", 0.0298, 0.9184, 0.9246], ["O", 0.7163, 0.4622, 0.9015], ["O", 0.5609, 0.6227, 0.7081], ["O", 0.8683, 0.56, 0.7617], ["Ti", 0.3108, 0.0042, 0.6865], ["Ga", 0.1463, 0.145, 0.6769], ["O", 0.6423, 0.8277, 0.9629], ["O", 0.1969, 0.0564, 0.7063], ["O", 0.6382, 0.6556, 0.9135]]}, "structure_after_r2scan": {"lattice_angstrom": [[9.567, 5.524, 0.0], [-9.567, 5.524, 0.0], [0.0, 0.0, 45.31]], "sites_fractional": [["Ga", 0.0012, 0.5008, 0.6215], ["Ga", 0.1663, 0.8362, 0.6195], ["Ga", 0.9985, 0.001, 0.6169], ["Ga", 0.1627, 0.3325, 0.62], ["Ga", 0.3324, 0.6687, 0.6201], ["Ga", 0.33, 0.1658, 0.6176], ["Ga", 0.4976, 0.504, 0.6179], ["Ga", 0.6665, 0.8354, 0.6179], ["Ga", 0.4972, 0.0053, 0.6195], ["Ga", 0.6603, 0.3386, 0.6207], ["Ga", 0.8292, 0.6684, 0.6209], ["Ga", 0.8307, 0.1689, 0.6158], ["N", 0.1649, 0.6673, 0.6061], ["N", 0.3305, 0.9997, 0.604], ["N", 0.1638, 0.1688, 0.6042], ["N", 0.3279, 0.4999, 0.6054], ["N", 0.4997, 0.8381, 0.6058], ["N", 0.4961, 0.3356, 0.6048], ["N", 0.6656, 0.6691, 0.604], ["N", 0.8312, 0.0017, 0.6041], ["N", 0.6636, 0.1729, 0.6051], ["N", 0.8331, 0.5017, 0.6074], ["N", 0.998, 0.8325, 0.6052], ["N", 1.0, 0.3372, 0.6048], ["Ga", 0.1663, 0.6665, 0.5627], ["Ga", 0.3328, 0.9995, 0.5617], ["Ga", 0.1666, 0.1676, 0.5616], ["Ga", 0.3322, 0.4998, 0.5623], ["Ga", 0.4998, 0.8341, 0.5624], ["Ga", 0.4998, 0.3337, 0.5619], ["Ga", 0.6671, 0.667, 0.5616], ["Ga", 0.8329, 0.9998, 0.5612], ["Ga", 0.6653, 0.1677, 0.562], ["Ga", 0.8336, 0.5003, 0.5632], ["Ga", 0.9998, 0.8324, 0.5622], ["Ga", 0.0012, 0.335, 0.5619], ["N", 0.0, 0.5, 0.5478], ["N", 0.1667, 0.8333, 0.5478], ["N", 0.0, 0.0, 0.5478], ["N", 0.1667, 0.3333, 0.5478], ["N", 0.3333, 0.6667, 0.5478], ["N", 0.3333, 0.1667, 0.5478], ["N", 0.5, 0.5, 0.5478], ["N", 0.6667, 0.8333, 0.5478], ["N", 0.5, 0.0, 0.5478], ["N", 0.6667, 0.3333, 0.5478], ["N", 0.8333, 0.6667, 0.5478], ["N", 0.8333, 0.1667, 0.5478], ["Ga", 0.0, 0.5, 0.5046], ["Ga", 0.1667, 0.8333, 0.5046], ["Ga", 0.0, 0.0, 0.5046], ["Ga", 0.1667, 0.3333, 0.5046], ["Ga", 0.3333, 0.6667, 0.5046], ["Ga", 0.3333, 0.1667, 0.5046], ["Ga", 0.5, 0.5, 0.5046], ["Ga", 0.6667, 0.8333, 0.5046], ["Ga", 0.5, 0.0, 0.5046], ["Ga", 0.6667, 0.3333, 0.5046], ["Ga", 0.8333, 0.6667, 0.5046], ["Ga", 0.8333, 0.1667, 0.5046], ["N", 0.1667, 0.6667, 0.4905], ["N", 0.3333, 1.0, 0.4905], ["N", 0.1667, 0.1667, 0.4905], ["N", 0.3333, 0.5, 0.4905], ["N", 0.5, 0.8333, 0.4905], ["N", 0.5, 0.3333, 0.4905], ["N", 0.6667, 0.6667, 0.4905], ["N", 0.8333, 1.0, 0.4905], ["N", 0.6667, 0.1667, 0.4905], ["N", 0.8333, 0.5, 0.4905], ["N", 0.0, 0.8333, 0.4905], ["N", 1.0, 0.3333, 0.4905], ["Ga", 0.1667, 0.6667, 0.4473], ["Ga", 0.3333, 1.0, 0.4473], ["Ga", 0.1667, 0.1667, 0.4473], ["Ga", 0.3333, 0.5, 0.4473], ["Ga", 0.5, 0.8333, 0.4473], ["Ga", 0.5, 0.3333, 0.4473], ["Ga", 0.6667, 0.6667, 0.4473], ["Ga", 0.8333, 1.0, 0.4473], ["Ga", 0.6667, 0.1667, 0.4473], ["Ga", 0.8333, 0.5, 0.4473], ["Ga", 0.0, 0.8333, 0.4473], ["Ga", 1.0, 0.3333, 0.4473], ["N", 0.0, 0.5, 0.4332], ["N", 0.1667, 0.8333, 0.4332], ["N", 0.0, 0.0, 0.4332], ["N", 0.1667, 0.3333, 0.4332], ["N", 0.3333, 0.6667, 0.4332], ["N", 0.3333, 0.1667, 0.4332], ["N", 0.5, 0.5, 0.4332], ["N", 0.6667, 0.8333, 0.4332], ["N", 0.5, 0.0, 0.4332], ["N", 0.6667, 0.3333, 0.4332], ["N", 0.8333, 0.6667, 0.4332], ["N", 0.8333, 0.1667, 0.4332], ["Ga", 0.0, 0.5, 0.39], ["Ga", 0.1667, 0.8333, 0.39], ["Ga", 0.0, 0.0, 0.39], ["Ga", 0.1667, 0.3333, 0.39], ["Ga", 0.3333, 0.6667, 0.39], ["Ga", 0.3333, 0.1667, 0.39], ["Ga", 0.5, 0.5, 0.39], ["Ga", 0.6667, 0.8333, 0.39], ["Ga", 0.5, 0.0, 0.39], ["Ga", 0.6667, 0.3333, 0.39], ["Ga", 0.8333, 0.6667, 0.39], ["Ga", 0.8333, 0.1667, 0.39], ["N", 0.1667, 0.6667, 0.3758], ["N", 0.3333, 1.0, 0.3758], ["N", 0.1667, 0.1667, 0.3758], ["N", 0.3333, 0.5, 0.3758], ["N", 0.5, 0.8333, 0.3758], ["N", 0.5, 0.3333, 0.3758], ["N", 0.6667, 0.6667, 0.3758], ["N", 0.8333, 1.0, 0.3758], ["N", 0.6667, 0.1667, 0.3758], ["N", 0.8333, 0.5, 0.3758], ["N", 0.0, 0.8333, 0.3758], ["N", 1.0, 0.3333, 0.3758], ["H", 0.3333, 1.0, 0.3533], ["H", 0.1667, 0.1667, 0.3533], ["H", 0.3333, 0.5, 0.3533], ["H", 0.5, 0.8333, 0.3533], ["H", 0.6667, 0.6667, 0.3533], ["H", 0.6667, 0.1667, 0.3533], ["H", 0.8333, 0.5, 0.3533], ["H", 0.0, 0.8333, 0.3533], ["H", 1.0, 0.3333, 0.3533], ["Ga", 0.005, 0.4982, 0.9989], ["Ga", 0.171, 0.8294, 0.9985], ["Ga", 0.0099, 0.0141, 0.0002], ["Ga", 0.1581, 0.3131, 0.0004], ["Ga", 0.3342, 0.664, 0.0016], ["Ga", 0.3372, 0.1609, 0.0023], ["Ga", 0.4988, 0.4966, 0.9996], ["Ga", 0.6682, 0.8306, 0.0038], ["Ga", 0.5034, 0.9983, 0.0016], ["Ga", 0.6666, 0.3318, 0.9974], ["Ga", 0.8363, 0.6699, 0.9956], ["Ga", 0.8326, 0.165, 0.0009], ["N", 0.1676, 0.6634, 0.0148], ["N", 0.3346, 0.9922, 0.0152], ["N", 0.1768, 0.1653, 0.0175], ["N", 0.3273, 0.4899, 0.0127], ["N", 0.5004, 0.8304, 0.0157], ["N", 0.5028, 0.3331, 0.0139], ["N", 0.6692, 0.6627, 0.014], ["N", 0.8364, 0.9995, 0.0147], ["N", 0.669, 0.1702, 0.0147], ["N", 0.8367, 0.5017, 0.0112], ["N", 0.0031, 0.8378, 0.0107], ["N", 0.0012, 0.3294, 0.0138], ["Ga", 0.1666, 0.6665, 0.0573], ["Ga", 0.333, 0.9983, 0.0576], ["Ga", 0.1681, 0.1668, 0.059], ["Ga", 0.3324, 0.498, 0.0567], ["Ga", 0.4995, 0.8333, 0.0582], ["Ga", 0.5008, 0.3335, 0.0569], ["Ga", 0.6676, 0.6654, 0.0571], ["Ga", 0.8342, 0.0005, 0.0577], ["Ga", 0.6669, 0.168, 0.0573], ["Ga", 0.8334, 0.5003, 0.0556], ["Ga", 0.0002, 0.8337, 0.0557], ["Ga", 0.0004, 0.3334, 0.0572], ["N", 0.0, 0.5, 0.0714], ["N", 0.1667, 0.8333, 0.0714], ["N", 0.0, 0.0, 0.0714], ["N", 0.1667, 0.3333, 0.0714], ["N", 0.3333, 0.6667, 0.0714], ["N", 0.3333, 0.1667, 0.0714], ["N", 0.5, 0.5, 0.0714], ["N", 0.6667, 0.8333, 0.0714], ["N", 0.5, 0.0, 0.0714], ["N", 0.6667, 0.3333, 0.0714], ["N", 0.8333, 0.6667, 0.0714], ["N", 0.8333, 0.1667, 0.0714], ["Ga", 0.0, 0.5, 0.1146], ["Ga", 0.1667, 0.8333, 0.1146], ["Ga", 0.0, 0.0, 0.1146], ["Ga", 0.1667, 0.3333, 0.1146], ["Ga", 0.3333, 0.6667, 0.1146], ["Ga", 0.3333, 0.1667, 0.1146], ["Ga", 0.5, 0.5, 0.1146], ["Ga", 0.6667, 0.8333, 0.1146], ["Ga", 0.5, 0.0, 0.1146], ["Ga", 0.6667, 0.3333, 0.1146], ["Ga", 0.8333, 0.6667, 0.1146], ["Ga", 0.8333, 0.1667, 0.1146], ["N", 0.1667, 0.6667, 0.1288], ["N", 0.3333, 1.0, 0.1288], ["N", 0.1667, 0.1667, 0.1288], ["N", 0.3333, 0.5, 0.1288], ["N", 0.5, 0.8333, 0.1288], ["N", 0.5, 0.3333, 0.1288], ["N", 0.6667, 0.6667, 0.1288], ["N", 0.8333, 1.0, 0.1288], ["N", 0.6667, 0.1667, 0.1288], ["N", 0.8333, 0.5, 0.1288], ["N", 0.0, 0.8333, 0.1288], ["N", 1.0, 0.3333, 0.1288], ["Ga", 0.1667, 0.6667, 0.172], ["Ga", 0.3333, 1.0, 0.172], ["Ga", 0.1667, 0.1667, 0.172], ["Ga", 0.3333, 0.5, 0.172], ["Ga", 0.5, 0.8333, 0.172], ["Ga", 0.5, 0.3333, 0.172], ["Ga", 0.6667, 0.6667, 0.172], ["Ga", 0.8333, 1.0, 0.172], ["Ga", 0.6667, 0.1667, 0.172], ["Ga", 0.8333, 0.5, 0.172], ["Ga", 0.0, 0.8333, 0.172], ["Ga", 1.0, 0.3333, 0.172], ["N", 0.0, 0.5, 0.1861], ["N", 0.1667, 0.8333, 0.1861], ["N", 0.0, 0.0, 0.1861], ["N", 0.1667, 0.3333, 0.1861], ["N", 0.3333, 0.6667, 0.1861], ["N", 0.3333, 0.1667, 0.1861], ["N", 0.5, 0.5, 0.1861], ["N", 0.6667, 0.8333, 0.1861], ["N", 0.5, 0.0, 0.1861], ["N", 0.6667, 0.3333, 0.1861], ["N", 0.8333, 0.6667, 0.1861], ["N", 0.8333, 0.1667, 0.1861], ["Ga", 0.0, 0.5, 0.2293], ["Ga", 0.1667, 0.8333, 0.2293], ["Ga", 0.0, 0.0, 0.2293], ["Ga", 0.1667, 0.3333, 0.2293], ["Ga", 0.3333, 0.6667, 0.2293], ["Ga", 0.3333, 0.1667, 0.2293], ["Ga", 0.5, 0.5, 0.2293], ["Ga", 0.6667, 0.8333, 0.2293], ["Ga", 0.5, 0.0, 0.2293], ["Ga", 0.6667, 0.3333, 0.2293], ["Ga", 0.8333, 0.6667, 0.2293], ["Ga", 0.8333, 0.1667, 0.2293], ["N", 0.1667, 0.6667, 0.2434], ["N", 0.3333, 1.0, 0.2434], ["N", 0.1667, 0.1667, 0.2434], ["N", 0.3333, 0.5, 0.2434], ["N", 0.5, 0.8333, 0.2434], ["N", 0.5, 0.3333, 0.2434], ["N", 0.6667, 0.6667, 0.2434], ["N", 0.8333, 1.0, 0.2434], ["N", 0.6667, 0.1667, 0.2434], ["N", 0.8333, 0.5, 0.2434], ["N", 0.0, 0.8333, 0.2434], ["N", 1.0, 0.3333, 0.2434], ["H", 0.3333, 1.0, 0.2659], ["H", 0.1667, 0.1667, 0.2659], ["H", 0.3333, 0.5, 0.2659], ["H", 0.5, 0.8333, 0.2659], ["H", 0.6667, 0.6667, 0.2659], ["H", 0.6667, 0.1667, 0.2659], ["H", 0.8333, 0.5, 0.2659], ["H", 0.0, 0.8333, 0.2659], ["H", 1.0, 0.3333, 0.2659], ["Ti", 0.9558, 0.3039, 0.6804], ["O", 0.1484, 0.7106, 0.9037], ["O", 0.1728, 0.7862, 0.9595], ["O", 0.5326, 0.0205, 0.9617], ["Ti", 0.5735, 0.4664, 0.6876], ["O", 0.5056, 0.5314, 0.6578], ["O", 0.098, 0.1108, 0.7571], ["O", 0.0628, 0.1457, 0.9681], ["O", 0.2354, 0.5195, 0.9147], ["O", 0.0419, 0.4951, 0.9594], ["O", 0.9329, 0.3424, 0.8986], ["Ga", 0.8445, 0.8414, 0.6757], ["O", 0.5717, 0.8537, 0.8052], ["O", 0.6994, 0.2587, 0.8629], ["Ti", 0.6589, 0.5597, 0.8717], ["O", 0.1827, 0.9962, 0.8052], ["Ga", 0.0192, 0.671, 0.7838], ["O", 0.8702, 0.8735, 0.716], ["Ti", 0.5112, 0.7165, 0.6801], ["O", 0.0991, 0.5886, 0.8451], ["O", 0.8286, 0.1856, 0.6563], ["O", 0.3928, 0.6645, 0.7582], ["O", 0.421, 0.9991, 0.8627], ["Ga", 0.5304, 0.6168, 0.75], ["O", 0.4926, 0.1679, 0.8131], ["Ga", 0.3971, 0.5873, 0.8558], ["O", 0.9808, 0.1719, 0.706], ["O", 0.626, 0.3468, 0.6617], ["O", 0.3542, 0.1427, 0.7577], ["O", 0.7169, 0.7055, 0.7593], ["Ti", 0.9343, 0.0518, 0.7358], ["O", 0.4201, 0.9207, 0.763], ["Ga", 0.8374, 0.7954, 0.9182], ["O", 0.0265, 0.4924, 0.6634], ["Ti", 0.3366, 0.0476, 0.8325], ["Ti", 0.5159, 0.9381, 0.883], ["O", 0.4197, 0.3347, 0.7062], ["O", 0.167, 0.6411, 0.7799], ["O", 0.9639, 0.3957, 0.7441], ["Ti", 0.2122, 0.7515, 0.8608], ["O", 0.835, 0.9703, 0.922], ["O", 0.7151, 0.5099, 0.7172], ["O", 0.1968, 0.6075, 0.718], ["Ga", 0.1695, 0.8677, 0.924], ["O", 0.1394, 0.8774, 0.8596], ["O", 0.6791, 0.8368, 0.6596], ["Ti", 0.3277, 0.2778, 0.886], ["O", 0.846, 0.73, 0.8772], ["O", 0.4906, 0.0426, 0.6589], ["O", 0.3074, 0.1731, 0.8549], ["Ti", 0.3319, 0.299, 0.7422], ["O", 0.4847, 0.1145, 0.7103], ["Ga", 0.6626, 0.3071, 0.8266], ["O", 0.7958, 0.2986, 0.6998], ["O", 0.8175, 0.6652, 0.954], ["Ti", 0.9642, 0.8203, 0.8439], ["O", 0.341, 0.6041, 0.8169], ["Ti", 0.1609, 0.4965, 0.7516], ["Ti", 0.1702, 0.0009, 0.7667], ["Ga", 0.6229, 0.1927, 0.6812], ["O", 0.5989, 0.6867, 0.85], ["O", 0.1423, 0.2265, 0.9034], ["O", 0.3332, 0.1225, 0.963], ["O", 0.637, 0.3309, 0.9565], ["Ti", 0.5184, 0.6932, 0.9393], ["O", 0.4499, 0.4668, 0.8769], ["Ti", 0.4606, 0.1303, 0.9383], ["O", 0.5332, 0.8371, 0.9167], ["O", 0.9801, 0.6712, 0.7066], ["O", 0.6668, 0.4676, 0.8413], ["O", 0.3037, 0.843, 0.821], ["Ga", 0.3711, 0.7923, 0.7311], ["O", 0.6661, 0.9679, 0.8622], ["Ga", 0.6559, 0.4993, 0.9393], ["O", 0.8404, 0.0946, 0.7623], ["Ti", 0.121, 0.6839, 0.6892], ["O", 0.812, 0.6758, 0.6609], ["O", 0.3796, 0.7435, 0.8699], ["O", 0.9889, 0.9962, 0.6578], ["O", 0.434, 0.2517, 0.9109], ["O", 0.1818, 0.838, 0.6603], ["Ga", 0.0261, 0.0869, 0.9296], ["O", 0.2948, 0.1405, 0.6571], ["Ga", 0.1488, 0.4794, 0.8226], ["O", 0.2643, 0.8549, 0.7106], ["Ga", 0.7949, 0.405, 0.7332], ["O", 0.5192, 0.8352, 0.7074], ["O", 0.9463, 0.6989, 0.8174], ["Ti", 0.3865, 0.7769, 0.7959], ["O", 0.1265, 0.2963, 0.6607], ["Ti", 0.8776, 0.2696, 0.7767], ["O", 0.814, 0.1482, 0.9609], ["O", 0.5113, 0.5204, 0.9589], ["Ga", 0.1078, 0.3746, 0.892], ["Ga", 0.5046, 0.1101, 0.7518], ["O", 0.8122, 0.3134, 0.8081], ["O", 0.0317, 0.8169, 0.7588], ["Ti", 0.6897, 0.8631, 0.8344], ["Ti", 0.1832, 0.6193, 0.9377], ["O", 0.8731, 0.9138, 0.8304], ["O", 0.202, 0.415, 0.8563], ["O", 0.3527, 0.6786, 0.6603], ["O", 0.069, 0.3669, 0.7907], ["O", 0.3554, 0.9785, 0.9163], ["Ti", 0.8435, 0.6895, 0.7382], ["O", 0.6883, 0.2449, 0.7565], ["O", 0.3518, 0.6672, 0.9606], ["O", 0.2191, 0.3803, 0.7387], ["O", 0.6391, 0.1143, 0.9116], ["O", 0.4595, 0.4349, 0.763], ["Ti", 0.6855, 0.012, 0.9398], ["Ti", 0.7561, 0.3071, 0.8978], ["O", 0.0366, 0.9206, 0.9236], ["O", 0.7076, 0.4584, 0.9019], ["O", 0.5492, 0.6126, 0.7089], ["O", 0.8623, 0.5551, 0.7617], ["Ti", 0.3117, 0.0096, 0.6865], ["Ga", 0.144, 0.147, 0.6764], ["O", 0.6464, 0.8311, 0.9632], ["O", 0.193, 0.0597, 0.7059], ["O", 0.643, 0.6589, 0.9143]]}, "definitions": "The barrier for holes is the channel's valence edge less the insulator's, and that for electrons is the insulator's conduction edge less the channel's. By our own rule, the glass's valence edge passes over one filled level for every 20 anions, which in oxides usually puts it 0.2 to 0.7 eV under the highest, and with nitrogen can put it further. Its conduction edge passes over up to as many empty levels that are spread over fewer than ten atoms.", "notes_on_the_results": {"known_limit": "Against 12 measured cases on GaN and SiC, ten of this method's conduction edges were within about 0.8 eV, as often high as low. MgO's was about 3 eV too low, and that of an oxide of Al and Ti 1.5 eV too high. So a change in the barrier for electrons between insulators was no better than predicting none. "}, "run_times": ["r²SCAN and HSE06 on the channel's crystal (4 atoms): 11 s on 16 vCPUs (Intel Xeon).", "melt, quench and vibrations of the glass with PET-MAD, 6 runs (112 atoms): 2,426 to 2,593 s each on 4 vCPUs (AMD EPYC).", "r²SCAN relaxation of the glass in the DFT code, 6 runs (112 atoms): 169 to 519 s each on 16 vCPUs (AMD EPYC).", "levels of the glass in the DFT code, once with HSE06 and twice with dielectric-dependent PBE0, 6 runs (112 atoms): 354 to 638 s each on 16 vCPUs (AMD EPYC).", "melt and quench of the insulator on the channel with PET-MAD, 10 runs (289 atoms): 743 to 1,578 s each on 16 vCPUs (AMD EPYC, Intel Xeon).", "r²SCAN relaxation of the stack in the DFT code, 10 runs (379 atoms): 341 to 715 s each on 16 vCPUs (AMD EPYC)."]}